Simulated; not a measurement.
{"fragment": "N2", "formula": "N2", "face": "ZrSi₂(021)", "about": "Part of a network of reactions for the thermal atomic layer deposition of ZrSi2 on itself. The slab was cut from the crystal at rev-vdW-DF2's lattice (a = 3.698, b = 14.789, c = 3.674 Å), and is 8.9 Å thick, with its lowest 56% of atoms held and Si outermost. In rev-vdW-DF2 it had the lowest surface energy, by only 2.8%, of 36 endings of 9 low-index faces that aren't polar, each in its smallest cell, at chemical potentials midway between those of the film's equilibria with its two neighbouring solids. In rev-vdW-DF2's tests of this slab with Cl, CO and an adatom, a finer k-mesh than the energies' moved an energy of adsorption by up to 0.02 eV (1.3%), a wider cell (where the site was the same) by 0.03 eV (2.3%), and more held layers by 0.10 eV (7.1%), where the percentages are of those energies' mean size. By rev-vdW-DF2's static energies this ending would take up more Si even at the film's Si-poor limit, so a lone fragment here binds to a face that would probably be partly covered.", "method": "Plane-wave PAW DFT. rev-vdW-DF2 made the structures and vibrations, from starts that learned potentials proposed, and r²SCAN+rVV10, optB88-vdW and RPBE are single points on those structures. optB88-vdW is close kin to rev-vdW-DF2, so their agreement shows little, and RPBE has no dispersion, so it binds large fragments too weakly. A star marks what is adsorbed. Each fragment is alone in its cell on a clean face, where a film that grows is crowded and rough. Energies are electronic, with no zero-point energy unless they say so. The slab is Zr18Si36, with its lowest 30 atoms held, in a cell of 0.92 nm² by 25 Å, with a dipole correction. Its k-mesh is 2×2 shifted for structures and 3×3 for energies, which are extrapolated from a Gaussian smearing of 0.2 eV. Each energy had a search for lower electronic states. rev-vdW-DF2's also tested for a magnet, and the other methods have spin only where it found one. Free molecules and solids were relaxed in rev-vdW-DF2 too, in cells and meshes of their own, and each method has one cutoff for them and the slab. Atoms count as bonded within 1.22 times the sum of their covalent radii plus 0.1 Å, and hollows of different stacking aren't told apart. Wavenumbers are with the slab held still, so by the reduced mass the stretch of a bond to one of its atoms is too low, by up to about half where that atom is much the lighter.", "search": "The learned potential PET-MAD relaxed 40 starts, which were made by docking it at random sites. It then tried 16 changes to the lowest. Another learned potential relaxed 48 more starts. DFT relaxed 5 of the proposed structures.", "known_errors": ["Against 9 binding energies of H, O and small molecules on Ru, Rh and Ir, derived from measurements, the mean absolute error was 0.33 eV (29% of the mean size) in rev-vdW-DF2, 0.49 (43%) in r²SCAN+rVV10, 0.33 (29%) in optB88-vdW and 0.29 (25%) in RPBE. In rev-vdW-DF2, all of them were too strong. RPBE's error is mostly that of NH₃ and two alkanes, which it binds too weakly or not at all. In rev-vdW-DF2, 7 differences between them of over 0.2 eV (0.61 on average) were 25% off, and 100% had the right sign. So rev-vdW-DF2 missed our pass mark (0.2 eV and 25%, with differences under 50% off and 85% right in sign). Trends between faces are barely tested. No measured case had a halogen, a precursor or a large ligand, or was on Mo or a compound.", "A random 75 early fragments were searched again, about three times as hard and from another seed. In rev-vdW-DF2 that found a state over 0.1 eV lower (3% of a mean formation energy) in 6 of them, by at most 0.8 eV. The larger ones among them had had about 50 to 65 starts on PET-MAD, where later ones have 112."], "adsorption_energy_eV": {"reaction": "N2(g) → N2*", "rev-vdW-DF2": -0.37, "r²SCAN+rVV10": -0.35, "optB88-vdW": -0.38, "RPBE": 0.03, "range": "0.41 eV, 145% of their mean size (0.03 eV without RPBE)", "signs": "too near zero to tell"}, "formation_energy_eV": {"reaction": "2 NH3(g) → N2* + 3 H2(g)", "rev-vdW-DF2": 1.32, "r²SCAN+rVV10": 1.64, "optB88-vdW": 1.17, "RPBE": 1.64, "range": "0.47 eV, 33% of their mean size (0.47 eV without RPBE)", "signs": "agree"}, "desorption": {"about": "Whole, by detailed balance with an ideal gas, assuming that every collision sticks with no barrier, on 15 sites a nm². It may react sooner. The adsorbate's atoms vibrate harmonically on a rigid slab, with imaginary modes and those under 50 cm⁻¹ raised to that, which understates the entropy of what is loosely bound.", "°C": [200, 300, 400], "rev-vdW-DF2_zero_point_change_on_adsorbing_eV": 0.05, "free_energy_of_adsorption_at_10_Pa_eV": {"rev-vdW-DF2": [0.72, 0.93, 1.15], "r²SCAN+rVV10": [0.74, 0.95, 1.17], "optB88-vdW": [0.71, 0.92, 1.14]}, "log10_rate_constant_per_s": {"rev-vdW-DF2": [11.8, 12.4, 12.7], "r²SCAN+rVV10": [12.0, 12.5, 12.9], "optB88-vdW": [11.7, 12.3, 12.6], "range": [0.3, 0.2, 0.3]}, "unbound_at_this_structure_or_too_weakly_bound_for_a_rate_in": ["RPBE"]}, "in_rev-vdW-DF2": {"bonded": "N to 1 Zr", "bonds_to_the_slab_Å": {"N1–Zr(s)": [2.35]}, "own_bonds_Å": {"N1–N2": 1.11}, "bader_charge_e": -0.21, "bader_charges_e": {"N1": -0.27, "N2": 0.05}, "work_function_eV": {"clean": 4.95, "with_it": 4.91}, "d_band_centre_of_the_bonded_atoms_when_clean_eV": 1.31, "largest_move_of_a_slab_atom_Å": 0.14, "wavenumbers_cm-1": "65 86 211 285 326 2187", "poses_and_their_eV_above_it_on_the_structures_mesh": [["N to 1 Zr", 0.0], ["N to 1 Zr", 0.05], ["N to 1 Si and 2 Zr; N to 1 Si and 1 Zr", 0.2], ["no bond to the slab", 0.29]], "structure_Å": "N1 0.00 0.00 1.38; N2 0.11 -0.07 2.48; Zr(s) -0.22 0.15 -0.95"}, "run_times": ["a search for a fragment's poses with the learned potential PET-MAD (56 atoms): 177 s on 16 vCPUs (Intel Xeon).", "relaxations with a learned potential, and not DFT (56 atoms): 4 s on one shared H100.", "rev-vdW-DF2 relaxation of a slab, 6 runs (54 to 56 atoms): 18 to 276 s each on 16 vCPUs (AMD EPYC, Intel Xeon).", "rev-vdW-DF2 single point on a slab, with a search for lower electronic states, 3 runs (54 to 56 atoms): 11 to 544 s each on 16 vCPUs (AMD EPYC, Intel Xeon).", "r²SCAN+rVV10 single point on a slab, with a search for lower electronic states, 2 runs (54 to 56 atoms): 51 to 105 s each on 16 vCPUs (AMD EPYC, Intel Xeon).", "optB88-vdW single point on a slab, with a search for lower electronic states, 2 runs (54 to 56 atoms): 47 to 50 s each on 16 vCPUs (Intel Xeon).", "RPBE single point on a slab, with a search for lower electronic states, 2 runs (54 to 56 atoms): 16 to 19 s each on 16 vCPUs (AMD EPYC).", "rev-vdW-DF2 force constants of an adsorbate by finite differences in the DFT code (56 atoms): 225 s on 16 vCPUs (AMD EPYC)."]}